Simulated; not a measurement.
{"formula": "AmTi2O6", "space_group": "C2/m", "property": "relaxed structure and formation energy", "method": {"name": "r²SCAN", "program": "dft", "known_error": "On compounds of Pa to Cm in our tests, with or without rVV10, it missed over 50 measured formation enthalpies by 0.07 to 0.08 eV per atom and 147 volumes by 2.2% on average."}, "notes": ["DFT took every step of the relaxation. No distortion of lower symmetry was looked for, except any that an order of spins or orbitals brings, so the crystal may be unstable against one.", "The values with spin–orbit coupling rest on a further run, with no atom moved and the spins started along c. All the others leave it out. With Pa to Cm we haven't tested the coupling's effect on the formation energy against measurement, and it can differ much between functionals and between programs.", "The hull is built from a list of measured and predicted phases of these elements, in the same method. Most of those were relaxed by a learned potential and then loosely by DFT, which in a few left the potential's cell as it was.", "In our tests the cohesive energies of 22 transition metals missed by 0.4 eV per atom on average, and a compound carries its elements' errors in proportion.", "In our tests the cohesive energies of Th to Cm missed by up to 1 eV per atom.", "The density takes Am's mass number as 243.", "A label such as O1 counts that element's sites, in the structure's order.", "Nearly all the compounds of Am from which the hull is built are copies of like elements' compounds, so a missing competing phase is likelier than usual.", "A partly filled 5f shell has several states in r²SCAN, and a calculation can end in one that is up to 0.1 eV per atom above the lowest, with another gap and another ranking of the magnetic orders. In our tests against measurement, r²SCAN bound trivalent americium too weakly, by about 0.8 eV for each Am atom, and tetravalent by 0.4. So it can make americium divalent where it really isn't.", "The moments on americium are the spins alone, without the orbital moment, which opposes the spin and is usually as large or larger. The real moments on americium, and their order, may be quite different, or they may vanish.", "Americium has no stable isotope, so this crystal is radioactive.", "Its gap is called direct or indirect in the zone of the magnetic cell, which is twice as large as the crystal's primitive cell and folds its bands. r²SCAN puts the filled 5f levels of americium too high and the empty ones too low, so the real gap may be much wider than r²SCAN's, as it was by 1.5 to 2 eV in our tests of three dioxides.", "r²SCAN can choose the wrong magnetic order, or give one to a crystal that really has none."], "values": {"formation_energy_eV_per_atom": -3.247, "energy_above_hull_meV_per_atom": 1, "cohesive_energy_eV_per_atom": 6.44, "band_gap_eV": 1.02, "gap_is_direct": false, "least_direct_gap_eV": 1.11, "density_g_per_cm3": 6.55, "volume_Å3_per_atom": 12.25, "magnetic_order": "antiferromagnetic", "kind_of_order_is_decided_in_this_method": true, "net_moment_μB_per_formula_unit": 0.0, "formation_energy_with_spin_orbit_eV_per_atom": -3.29, "band_gap_with_spin_orbit_eV": 1.0, "dimensions_of_bonding": 3, "is_polar": false, "nearest_neighbours_Å": {"Ti–O": 1.85, "Am–O": 2.19}, "neighbours": {"Am": "8 O (2 at 2.19, 4 at 2.28 and 2 at 2.79 Å)", "Ti": "6 O at 1.85 to 2.09 Å [TiO₆ octahedron, uneven bonds, angles 77 to 104°]", "O1": "2 Ti at 1.86 and 2.09 Å and 1 Am at 2.19 Å", "O2": "3 Ti (2 at 1.94 and 1 at 2.09 Å) and 1 Am at 2.79 Å", "O3": "1 Ti at 1.85 Å and 2 Am at 2.28 Å"}, "shortest_distances_of_other_pairs_Å": {"Ti–Ti": 3.1, "Am–Ti": 3.52, "Am–Am": 3.77}, "lowest_mixture_of_other_formulas": [{"formula": "TiO2", "space_group": "I4_1/amd", "share_of_atoms": 0.667, "formation_energy_eV_per_atom": -3.326, "structure_is_from": "the Materials Project"}, {"formula": "AmO2", "space_group": "Fm-3m", "share_of_atoms": 0.333, "formation_energy_eV_per_atom": -3.092}], "energy_above_that_mixture_meV_per_atom": 1}, "structure": {"cell": {"a": 9.801, "b": 3.774, "c": 6.794, "beta": 118.65}, "sites": [["Am", "2a", 0, 0, 0], ["Ti", "4i", 0.18, 0, 0.615], ["O", "4i", 0.0229, 0, 0.6948], ["O", "4i", 0.2794, 0, 0.4028], ["O", "4i", 0.3504, 0, 0.8999]], "relaxed_in": "r²SCAN", "before_relaxation": {"source": "a guess, made by putting other elements into another crystal's structure, with its cell estimated from like compounds, by learned potentials and a fit to DFT's volumes", "space_group": "C2/m", "cell": {"a": 9.938, "b": 3.784, "c": 6.972, "beta": 119.19}, "sites": [["Am", "2a", 0, 0, 0], ["Ti", "4i", 0.1763, 0, 0.6094], ["O", "4i", 0.0224, 0, 0.6918], ["O", "4i", 0.2806, 0, 0.4061], ["O", "4i", 0.3482, 0, 0.897]]}}, "notes_on_the_results": {"notes": ["Through its 8 O, Am shares edges with 2 Am and 6 Ti, and corners with 2 Ti. Through its 6 O, Ti shares edges with 3 Am and 3 Ti, and corners with 1 Am and 2 Ti (Ti–O–Ti 152°).", "The formation energy is relative to distorted double hcp Am (antiferromagnetic in r²SCAN, unlike the real metal), ω-Ti (lower in r²SCAN than its usual form) and O₂ molecules.", "The TiO₂ in the mixture lies 14 meV per atom below its usual form, which is in space group P4_2/mnm (COD 9001681).", "Another structure of this formula, one built by analogy with a form of ThTi₂O₆, in space group P-31m, lies 54 meV per atom above the crystal.", "The relaxed crystal is itself among the listed phases, one built by analogy with a form of CeTi₂O₆."]}, "run_times": {"relaxation_and_ground_state": ["r²SCAN single point, 10 runs (spin-polarised): from 19 s (9 atoms, 120 k-points, light settings) to 40 s (18 atoms, 60 k-points, light settings) on 4 vCPUs (Intel Xeon), summing to 4.9 min.", "r²SCAN single point, 7 runs (spin-polarised): from 10 s (18 atoms, 60 k-points, light settings) to 35 s (18 atoms, 200 k-points) on 16 vCPUs (Intel Xeon), summing to 2.8 min.", "r²SCAN relaxation (9 atoms, 180 k-points, spin-polarised, 10 steps): 47 s on 16 vCPUs (Intel Xeon).", "r²SCAN single point with band energies, 3 runs (18 atoms, spin-polarised): from 16 s (36 k-points, bands at 12 k-points) to 60 s (200 k-points, bands at 45 k-points) on 16 vCPUs (Intel Xeon), summing to 2.3 min.", "r²SCAN+SOC single point with band energies (18 atoms, 36 k-points, bands at 12 k-points): 2.3 min on 16 vCPUs (Intel Xeon).", "Together these used 2.5 vCPU-hours."]}}